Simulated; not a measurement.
{"formula": "Hf4Ti2C3P3", "space_group": "C2/c", "property": "Bader charges", "method": {"name": "r²SCAN, with Bader's analysis of the density", "program": "our DFT code", "known_error": "In our tests on over 100 crystals, our DFT code's and VASP's mean charges of an element differed by 0.01 e in the median, and by about 0.3 e at most, in perchlorates, where our DFT code's match a calculation with all the electrons."}, "notes": ["A Bader charge is not an oxidation state: in a salt it's usually smaller, and in an alloy it also counts how the atoms share the space.", "Our own script averages the atoms' charges, and gives any maximum of the density on a bond between two like atoms of a non-metal or metalloid to those atoms.", "Electrons between the atoms, as in an electride, count as an atom's unless the density has a maximum there.", "The values leave out spin–orbit coupling."], "structure": {"cell": {"a": 10.061, "b": 5.806, "c": 12.258, "beta": 105.85}, "sites": [["Hf", "8f", 0.1185, 0.0841, 0.1056], ["Hf", "8f", 0.2152, 0.0827, 0.3944], ["Ti", "8f", 0.0491, 0.4174, 0.9001], ["C", "4c", 0.25, 0.25, 0], ["C", "8f", 0.0818, 0.2546, 0.5], ["P", "4e", 0, 0.8996, 0.25], ["P", "8f", 0.1581, 0.425, 0.2497]], "relaxed_in": "r²SCAN", "starting_structure": "a calculated one from the Open Quantum Materials Database"}, "values": {"mean_charges_e": {"Hf": 1.9, "Ti": 1.65, "C": -2.11, "P": -1.52}, "mean_basin_volumes_Å3": {"Hf": 12.0, "Ti": 9.1, "C": 14.6, "P": 20.8}}, "ground_state": {"method": "r²SCAN", "program": "our DFT code", "energy_above_hull_meV_per_atom": 51, "magnetic_order": "none"}, "run_times": {"this_property": ["Our DFT code, r²SCAN single point with Bader charges (24 atoms, 288 k-points): 40 s on 16 vCPUs (Intel Xeon)."]}}